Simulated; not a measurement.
{"formula": "CeGaSbO6", "space_group": "P-31c", "property": "relaxed structure and formation energy", "method": {"name": "r²SCAN", "program": "dft", "known_error": "On oxides and halides in our tests, it missed measured formation enthalpies by 0.07 eV per atom and volumes by 1% on average. Its competing phases and elements may have used any of our builds. Put on one zero, their energies agreed within 0.13 meV per atom in nine of ten, but about one magnetic run in fifty ended in another state."}, "notes": ["A learned potential took the relaxation's first steps, and DFT finished it. No distortion of lower symmetry was looked for, except any that an order of spins or orbitals brings, so the crystal may be unstable against one.", "The values with spin–orbit coupling rest on a further run, with no atom moved. All the others leave it out.", "The hull is built from a list of measured and predicted phases of these elements, in the same method. Most of those were relaxed by a learned potential and then loosely by DFT, which in a few left the potential's cell as it was.", "Our list of phases has no other structure of this formula, so none was compared.", "The gap in r²SCAN is typically 20 to 30% too narrow, by our tests."], "structure": {"cell": {"a": 5.147, "c": 9.815}, "sites": [["Ce", "2b", 0, 0, 0], ["Ga", "2c", "1/3", "2/3", 0.25], ["Sb", "2d", "2/3", "1/3", 0.25], ["O", "12i", 0.0001, 0.3573, 0.6388]], "relaxed_in": "r²SCAN", "before_relaxation": {"source": "a calculated one from the Alexandria database", "space_group": "P-31c", "cell": {"a": 5.208, "c": 9.884}, "sites": [["Ce", "2b", 0, 0, 0], ["Ga", "2c", "1/3", "2/3", 0.25], ["Sb", "2d", "2/3", "1/3", 0.25], ["O", "12i", 0.0004, 0.3562, 0.638]]}}, "values": {"formation_energy_eV_per_atom": -2.392, "energy_above_hull_meV_per_atom": 46, "cohesive_energy_eV_per_atom": 5.33, "band_gap_eV": 1.86, "gap_is_direct": false, "least_direct_gap_eV": 1.88, "density_g_per_cm3": 6.31, "volume_Å3_per_atom": 12.51, "magnetic_order": "none", "formation_energy_with_spin_orbit_eV_per_atom": -2.389, "band_gap_with_spin_orbit_eV": 1.77, "least_direct_gap_with_spin_orbit_eV": 1.77, "dimensions_of_bonding": 3, "is_polar": false, "nearest_neighbours_Å": {"Ga–O": 1.98, "Sb–O": 1.98, "Ce–O": 2.29}, "neighbours": {"Ce": "6 O at 2.29 Å [CeO₆ octahedron]", "Ga": "6 O at 1.98 Å [GaO₆ octahedron, angles 83 to 93°]", "Sb": "6 O at 1.98 Å [SbO₆ octahedron, angles 83 to 93°]", "O": "1 Sb at 1.98 Å, 1 Ga at 1.98 Å (Sb–O–Ga 97°) and 1 Ce at 2.29 Å"}, "shortest_distances_of_other_pairs_Å": {"Ga–Sb": 2.97, "Ce–Ga": 3.85, "Ce–Sb": 3.85}, "lowest_mixture_of_other_formulas": [{"formula": "GaSbO4", "space_group": "I4_1md", "share_of_atoms": 0.667, "formation_energy_eV_per_atom": -1.797, "structure_is_from": "OQMD"}, {"formula": "CeO2", "space_group": "Fm-3m", "share_of_atoms": 0.333, "formation_energy_eV_per_atom": -3.718, "structure_is_from": "the Materials Project"}], "energy_above_that_mixture_meV_per_atom": 46}, "notes_on_the_results": {"notes": ["Through its 6 O, Ce shares corners with 6 Ga and 6 Sb. Through its 6 O, Ga shares edges with 3 Sb, and corners with 6 Ce. Through its 6 O, Sb shares edges with 3 Ga, and corners with 6 Ce.", "The formation energy is relative to fcc Ce, α-Ga, rhombohedral Sb and O₂ molecules.", "No moments survive from a start with parallel spins.", "The band gap is indirect, from a point near k = (0.25, 0, 0) to a point near k = (0.66, −0.33, 0.35). The least direct gap lies at a point near k = (0.25, 0.04, 0.07). Here k is in the reciprocal axes of the conventional cell."]}, "run_times": {"relaxation_and_ground_state": ["The learned potential PET-MAD, first guess at the structure, which DFT may not use (18 atoms): 16 s on 4 vCPUs (AMD EPYC).", "r²SCAN single point, 3 runs (18 atoms): from 11 s (32 k-points) to 25 s (48 k-points, spin-polarised) on 4 vCPUs (Intel Xeon), summing to 56 s.", "r²SCAN relaxation (18 atoms, 48 k-points, 4 steps): 15 s on 4 vCPUs (Intel Xeon).", "r²SCAN single point with band energies (18 atoms, 48 k-points, bands at 53 k-points): 7 s on 16 vCPUs (Intel Xeon).", "r²SCAN single point with band energies (18 atoms, 48 k-points, bands at 25 k-points): 20 s on 4 vCPUs (Intel Xeon).", "r²SCAN+SOC single point with band energies (18 atoms, 32 k-points, bands at 12 k-points): 5 s on 16 vCPUs (AMD EPYC).", "Together these used 10 vCPU-minutes."]}}